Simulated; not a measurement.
{"series": "added H (1/3 for each (1×1) cell), on bare bcc (110) faces of the class: metal", "what_changes": "the material, and with it the slab's cell and thickness", "about": "These values are gathered from the members' own records, and the series may have further members that aren't given here. A pair of members is compared in the methods that have both. The methods disagree on it if two put it in opposite orders, each by more than any stated margin, and it's otherwise too close to tell if one is within that margin. Signs are counted likewise. A percentage is null where the mean size is within the margin. Agreement between methods doesn't show that they're right.", "quantities": [{"quantity": "the mean energy of 1/2 H₂(g) → H(surface), in eV", "methods_and_checks": ["r²SCAN+rVV10, on the lowest structures that a search on learned potentials and DFT's relaxations found. A mean or a change counts from the starting surface. RPBE and rev-vdW-DF2 are single points on the r²SCAN+rVV10 structures and lattice, and of those only rev-vdW-DF2 has dispersion. The cell keeps the untreated lattice, so a modified layer can be strained. Energies have no zero-point, thermal or spin–orbit terms, and none is a barrier. Against measurements, r²SCAN+rVV10 overbound atoms on metals by a mean 12% of their bonds (28% for halogens), where RPBE erred by 5%, and its shifts of levels were off by 38%. Both missed our marks."], "members": [{"member": "bare Mo(110), at 4.8 per nm²", "note": "The added atoms lie on the surface, and break none of its back bonds.", "r²SCAN+rVV10": -0.83, "RPBE": -0.59, "rev-vdW-DF2": -0.72}, {"member": "bare Nb(110), at 4.3 per nm²", "note": "The added atoms lie on the surface, and break none of its back bonds.", "r²SCAN+rVV10": -1.09, "RPBE": -0.83, "rev-vdW-DF2": -0.95}, {"member": "bare W(110), at 4.7 per nm²", "note": "The added atoms lie on the surface, and break none of its back bonds.", "r²SCAN+rVV10": -0.87, "RPBE": -0.61, "rev-vdW-DF2": -0.73}], "agreement": {"margin": 0.03, "all methods": {"on_each_member's_sign": {"agree": 3, "disagree": 0}, "on_each_pair's_order": {"agree": 2, "disagree": 0, "too_close_to_tell": 1}}, "RPBE against r²SCAN+rVV10": {"on_each_member's_sign": {"agree": 3, "disagree": 0}, "on_each_pair's_order": {"agree": 2, "disagree": 0, "too_close_to_tell": 1}, "mean_difference": 0.253, "mean_absolute_difference_as_percent_of_the_mean_size": 27.2, "mean_absolute_difference_in_changes_between_members_as_percent_of_their_mean_size": 7.7}, "rev-vdW-DF2 against r²SCAN+rVV10": {"on_each_member's_sign": {"agree": 3, "disagree": 0}, "on_each_pair's_order": {"agree": 2, "disagree": 0, "too_close_to_tell": 1}, "mean_difference": 0.13, "mean_absolute_difference_as_percent_of_the_mean_size": 14.0, "mean_absolute_difference_in_changes_between_members_as_percent_of_their_mean_size": 11.5}}}, {"quantity": "the change of the work function, in eV", "methods_and_checks": ["r²SCAN+rVV10, on the lowest structures that a search on learned potentials and DFT's relaxations found. A mean or a change counts from the starting surface. RPBE and rev-vdW-DF2 are single points on the r²SCAN+rVV10 structures and lattice, and of those only rev-vdW-DF2 has dispersion. The cell keeps the untreated lattice, so a modified layer can be strained. Energies have no zero-point, thermal or spin–orbit terms, and none is a barrier. Against measurements, r²SCAN+rVV10 overbound atoms on metals by a mean 12% of their bonds (28% for halogens), where RPBE erred by 5%, and its shifts of levels were off by 38%. Both missed our marks."], "members": [{"member": "bare Mo(110), at 4.8 per nm²", "r²SCAN+rVV10": -0.02, "RPBE": 0.02, "rev-vdW-DF2": 0.02}, {"member": "bare Nb(110), at 4.3 per nm²", "r²SCAN+rVV10": -0.14, "RPBE": -0.1, "rev-vdW-DF2": -0.08}, {"member": "bare W(110), at 4.7 per nm²", "r²SCAN+rVV10": -0.13, "RPBE": -0.1, "rev-vdW-DF2": -0.09}], "agreement": {"margin": 0.03, "all methods": {"on_each_member's_sign": {"agree": 2, "disagree": 0, "too_close_to_tell": 1}, "on_each_pair's_order": {"agree": 2, "disagree": 0, "too_close_to_tell": 1}}, "RPBE against r²SCAN+rVV10": {"on_each_member's_sign": {"agree": 2, "disagree": 0, "too_close_to_tell": 1}, "on_each_pair's_order": {"agree": 2, "disagree": 0, "too_close_to_tell": 1}, "mean_difference": 0.0367, "mean_absolute_difference_as_percent_of_the_mean_size": 37.9, "mean_absolute_difference_in_changes_between_members_as_percent_of_their_mean_size": 8.3}, "rev-vdW-DF2 against r²SCAN+rVV10": {"on_each_member's_sign": {"agree": 2, "disagree": 0, "too_close_to_tell": 1}, "on_each_pair's_order": {"agree": 2, "disagree": 0, "too_close_to_tell": 1}, "mean_difference": 0.0467, "mean_absolute_difference_as_percent_of_the_mean_size": 48.3, "mean_absolute_difference_in_changes_between_members_as_percent_of_their_mean_size": 16.7}}}]}